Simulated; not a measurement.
{"formula": "Ru2Si3", "space_group": "P-4c2", "property": "Mössbauer parameters", "of": {"nucleus": "99Ru"}, "method": {"name": "r²SCAN", "program": "dft", "known_error": "In our tests its isomer shifts missed 11 measured ones by 0.06 mm/s on average, of a range of 1.9."}, "notes": ["The parameters are for atoms at rest. Velocities are for the γ ray of 89.4 keV. The coupling is eQVzz, for the excited level's tabulated quadrupole moment Q of +231 mb (Stone, IAEA, INDC(NDS)-0833, 2021). A site's number counts its element's sites in the structure's order.", "The isomer shift is against Ru metal, from the density at the nucleus by a straight line that is fitted to the measured shifts of 11 sites. Four of those are complex ions, which we calculated in salts of our own choice. We haven't compared this nucleus's calculated couplings with measured ones.", "The remaining notes are on the crystal's structure and ground state.", "A real form can lie above another if it is made at high pressure or temperature. DFT can also misrank two forms, as r²SCAN puts rutile above anatase, and hcp Co above bcc.", "In an intermetallic compound, boride, carbide or silicide of a transition metal, the gap in r²SCAN can be too wide as well as too narrow."], "values": {"sites": {"Ru1": {"isomer_shift_mm_per_s": -0.33, "quadrupole_coupling_mm_per_s": -0.71, "Vzz_1e21_V_per_m2": -9.19, "asymmetry": 0.55, "Vzz_axis": "along c"}, "Ru2": {"isomer_shift_mm_per_s": -0.37, "quadrupole_coupling_mm_per_s": -0.02, "Vzz_1e21_V_per_m2": -0.195, "asymmetry": 0, "Vzz_axis": "along c"}, "Ru3": {"isomer_shift_mm_per_s": -0.36, "quadrupole_coupling_mm_per_s": 0.47, "Vzz_1e21_V_per_m2": 6.09, "asymmetry": 0.19, "Vzz_axis": "at right angles to c"}}, "mean_isomer_shift_mm_per_s": -0.35}, "structure": {"cell": {"a": 5.568, "c": 8.861}, "sites": [["Ru", "2a", 0, 0, 0.25], ["Ru", "2d", 0.5, 0.5, 0], ["Ru", "4i", 0, 0.5, 0.1275], ["Si", "4e", 0.3286, 0.3286, 0.25], ["Si", "8j", 0.1443, 0.2963, 0.907]], "relaxed_in": "r²SCAN", "starting_structure": "a calculated one from the Materials Project"}, "ground_state": {"method": "r²SCAN", "program": "dft", "energy_above_hull_meV_per_atom": 27, "magnetic_order": "none"}, "notes_on_the_results": {"notes": ["By Löwdin's projections, Ru1's d orbitals hold 7.61 electrons, and dxy + dx²−y² − (dxz + dyz)/2 − dz² is −0.20, with z along the axis of Vzz; Ru2's d orbitals hold 7.53 electrons, and dxy + dx²−y² − (dxz + dyz)/2 − dz² is +0.09, with z along the axis of Vzz; Ru3's d orbitals hold 7.56 electrons, and dxy + dx²−y² − (dxz + dyz)/2 − dz² is +0.07, with z along the axis of Vzz. These counts move charge from anions to cations, so they compare only between sites with like neighbours, and to about 0.03 electron. A positive imbalance makes Vzz more positive, but uneven p orbitals, which aren't counted, often outweigh it.", "The remaining notes are on the crystal's structure and ground state.", "The crystal lies 27 meV per atom above another structure of this formula, one from the Materials Project in space group Pbcn."]}, "run_times": {"this_property": ["r²SCAN single point with electric field gradients (20 atoms, 150 k-points): 26 s on 4 vCPUs (AMD EPYC).", "r²SCAN single point (20 atoms, 150 k-points): 36 s on 4 vCPUs (AMD EPYC).", "Together these used 4.1 vCPU-minutes."]}}